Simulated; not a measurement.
{"formula": "Ti3MnPd2Al3", "space_group": "P-62m", "property": "magnetic ground state among collinear orders", "method": {"name": "r²SCAN", "program": "dft", "known_error": "On metals of V to Ni other than oxides and halides in our tests, it told rightly whether a magnet has a net moment or is an antiferromagnet in 82 of 96, made strong magnets' net moments 14% too large on average, and gave moments to 13 of 22 that have no magnetic order. Its competing phases and elements may have used any of our builds. Put on one zero, their energies agreed within 0.13 meV per atom in nine of ten, but about one magnetic run in fifty ended in another state."}, "notes": ["The moments are spins alone, and a site's is that within a sphere whose radius is about 0.4 of its atom's shortest bond.", "The polarisation is averaged over about 0.1 eV.", "Moments that are too large can reverse the polarisation's sign, as they do in iron.", "In our tests r²SCAN made most magnetic metals' net moments too large, a few by over half. A weak moment can be several times too large, and even a large one may not be real."], "caution": "Some of these results are doubtful; see the notes after them.", "structure": {"cell": {"a": 7.321, "c": 2.906}, "sites": [["Ti", "3f", 0.2612, 0, 0], ["Mn", "1b", 0, 0, 0.5], ["Pd", "2c", "1/3", "2/3", 0], ["Al", "3g", 0.6229, 0, 0.5]], "relaxed_in": "r²SCAN", "starting_structure": "a calculated one from the Alexandria database"}, "values": {"magnetic_order": "ferrimagnetic", "kind_of_order_is_decided_in_this_method": false, "net_moment_μB_per_formula_unit": 0.72, "magnetisation_T": 0.063, "site_moments_μB": {"Ti": 0.21, "Mn": -0.35, "Pd": 0.04}, "spin_polarisation_at_fermi_level_percent": 46, "list_of_orders": [{"order": "the ground state's order (spins opposed in all of the Mn–Ti pairs at 2.40 Å)", "energy_meV_per_magnetic_atom": 0}, {"order": "no moments", "energy_meV_per_magnetic_atom": 1.2}]}, "ground_state": {"method": "r²SCAN", "program": "dft", "energy_above_hull_meV_per_atom": 64}, "notes_on_the_results": {"notes": ["By their coarse meshes of k-points, the list's energies can be several meV off.", "The magnetic order is undecided, since the lowest states are too close to rank with confidence. One of them has no moments, and the values are for another. Spins are opposed in all of the Mn–Ti pairs at 2.40 Å and in none of the Mn–Mn pairs at 2.91 Å. DFT often gives a metal weak moments that the real one lacks, so this one's may not be real.", "This is the lowest state found from 15 collinear starts. The list's distances and energies, per Ti or Mn atom, are from rougher runs with fewer k-points, on the structure relaxed from parallel spins. Some spins of a parallel start turned over by themselves, so there is no relaxed parallel state to compare with."]}}